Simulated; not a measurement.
{"formula": "SrLaScO4", "space_group": "Cmc2_1", "property": "lattice thermal conductivity", "of": {"temperature_K": 300}, "method": {"name": "harmonic phonons by finite displacements in r²SCAN", "program": "Our DFT code for the forces and phonopy 4.13 for the interpolation, with our own scripts for the force constants and sums", "known_error": "In our tests of r²SCAN, 11 of 136 crystals with a measured structure had an imaginary mode, and in 7 crystals whose lowest mode was at 20i to 73i cm⁻¹, VASP's lay within 9 cm⁻¹ of it."}, "notes": ["Wavevectors q are in the reciprocal axes of the conventional cell. After ≡ comes the shortest equivalent one.", "The remaining notes are on the crystal's structure and ground state.", "The gap in r²SCAN is typically 20 to 30% too narrow, by our tests."], "caution": "Some of these results are doubtful; see the notes after them.", "structure": {"cell": {"a": 5.686, "b": 12.434, "c": 5.841}, "sites": [["Sr", "4a", 0, 0.1052, 0], ["La", "4a", 0, 0.3916, 0.0285], ["Sc", "4a", 0, 0.2463, 0.5162], ["O", "4a", 0, 0.0832, 0.5735], ["O", "4a", 0, 0.4274, 0.4333], ["O", "8b", 0.2462, 0.2704, 0.7685]], "relaxed_in": "r²SCAN", "starting_structure": "a calculated one from the Materials Project"}, "values": {"conductivity_W_per_m_K": null}, "ground_state": {"method": "r²SCAN", "program": "our DFT code", "energy_above_hull_meV_per_atom": 33, "magnetic_order": "none"}, "notes_on_the_results": {"notes": ["No conductivity was calculated, since the Boltzmann equation needs every phonon to be real.", "There are imaginary modes at 5 of the 6 wavevectors that were calculated. The lowest calculated mode is 126i cm⁻¹ at the zone-boundary point q = (1, 0, 0) ≡ (0, 1, 0). It has 75% of its kinetic energy on O and 24% on La, and moves the atoms mostly along a. O moves furthest. So the crystal would distort at 0 K, unless zero-point motion prevents it. Heat can make such a structure stable, which harmonic phonons can't show."]}, "run_times": {"this_property": ["Our DFT code, r²SCAN single point, 108 runs: from 17 s (14 atoms, 48 k-points) to 77 s (28 atoms, 24 k-points) on 4 vCPUs, summing to 65 min.", "Our DFT code, r²SCAN DFPT permittivity and Born charges with their ground state (14 atoms, 48 k-points, further k-points of its own for the field's response): 64 s on 4 vCPUs (Intel Xeon Platinum 8175M).", "phonopy, phonon spectrum and thermal properties from given force constants (14 atoms): 4 s on 4 vCPUs (AMD EPYC).", "phonopy, phonon density of states from given force constants (14 atoms): 3 s on 4 vCPUs (AMD EPYC).", "Together these used 4.4 vCPU-hours."]}}